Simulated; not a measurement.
{"material": "SrNi5P3", "space_group": "Cmcm (63)", "method": "Plane-wave PAW DFT in our DFT code, on a perfect, fully ordered crystal, which may really be disordered, or stable only at another pressure or temperature. The main method, r²SCAN, relaxed it at 0 K within its space group, and searched its primitive cell for a lower electronic or magnetic state. Its Fermi surface is in r²SCAN, PBEsol, LAK (the meta-GGA of Lebeda, Aschebrock and Kümmel), HSE06 and r²SCAN with spin–orbit coupling, all from that structure and any moments, with no further search. Spin–orbit coupling is left out unless it's named. The interpolated bands were cut into sheets at a row of energies, for a thermal mean at 295 K, and Chambers's formula was summed over the electrons' semiclassical orbits on them, without magnetic breakdown. Except in any section on phonons, the scattering isn't calculated. Every state is assumed to have either the same mean free path λ or the same relaxation time, whose size then cancels from the weak-field Hall coefficient. In r²SCAN with spin–orbit coupling the sheets are the program's coarser ones, since the run with the usual ones failed. The Hall tensors for assumed scattering in r²SCAN with spin–orbit coupling, at 295 K, and any bands' parts of them, come instead from further runs, in which our own code summed the weak-field limit of Chambers's formula over the sheets' triangles, with no orbits. Those sheets were cut at the usual accuracy, though in r²SCAN with spin–orbit coupling without the program's optional refinement.", "definitions": "The Hall tensor R is that of E = (R B) × J, and is negative for electrons. Its mean is a third of its trace. The Hall density is 1/|eR|, from that mean, and counts the carriers only for a single round pocket. ρλ is the resistivity times an equal path, and its mean is that of the mean conductivity. The Hall mobility is the size of the mean R over the mean resistivity, so in an anisotropic metal it mixes directions. It's left out where the anisotropy is extreme, or puts it above the mobility for every choice of axes. The ballistic conductance is per area of the named plane. x lies along a, y in the plane of a and b, and z at right angles to both.", "tests": "Our tests, as shares of a Hall tensor's largest component (or of 0.5e-10 m³/C, if that is more), for assumed scattering: in the main method, finer meshes and sheets moved about 4,000 metals' tensors at 0 K by a median 0.3%, about one in 100 by over 10%, and the worst by 56%. Our own sum over the triangles stands in for the orbits where the usual sheets failed, where ρλ differs over tenfold between directions, or where the tensors at 0 and 295 K lie very far apart. In PBEsol, VASP with BoltzTraP2 repeated 131 cells of up to 8 atoms within a median 2.5% for equal paths and 5% for equal times, though a tenth were over about 20% off, and the worst 73%. The finer settings moved the mean transverse magnetoresistance at 100 T nm by a median 0.3% of itself and up to 20%, where it's over 0.001%. HSE06's k-mesh is twice as coarse as the others', and neither it nor the phonons' meshes were tested.", "lab_check": "Our Hall coefficients missed their lab check, which was fixed beforehand for equal paths. In 15 nonmagnetic compounds at room temperature, two of them silicides and none an aluminide, the main method's differed from the measured ones by a median 59%, with one sign wrong, and 5 of 14 elements' signs were wrong too. For equal times the compounds' differed by 57%, with no sign wrong. With the phonons' own scattering they differed by 39%, with no sign wrong, in the 14 that gave a value. Most of the measurements are of films or were read off figures, and three doubtful ones were left out. Other studies of three of our worst misses, which we looked for only afterwards, differ from those used by up to tenfold and lie nearer to ours, so these figures may overstate our errors up to twofold.", "doubts": ["Some of these results are doubtful; see the notes after them."], "with_the_phonons'_scattering": "Its phonons weren't calculated, so its stability is unchecked too.", "Hall_coefficient_at_295_K_for_assumed_scattering_1e-10_m3_C": {"r²SCAN": {"equal_mean_free_paths": {"field along a": 0.712, "field along b": -0.916, "field along c": 2.7, "mean": 0.831}, "equal_relaxation_times": {"field along a": 3.97, "field along b": 0.079, "field along c": 3.32, "mean": 2.46}}, "PBEsol": {"equal_mean_free_paths": {"field along a": -0.016, "field along b": -0.701, "field along c": 2.06, "mean": 0.447}, "equal_relaxation_times": {"field along a": 3.74, "field along b": 0.4, "field along c": 2.36, "mean": 2.17}}, "LAK": {"equal_mean_free_paths": {"field along a": 1.47, "field along b": -0.866, "field along c": 3.5, "mean": 1.37}, "equal_relaxation_times": {"field along a": 4.6, "field along b": -0.117, "field along c": 3.87, "mean": 2.78}}, "HSE06": {"equal_mean_free_paths": {"field along a": 1.85, "field along b": -0.293, "field along c": 2.81, "mean": 1.45}, "equal_relaxation_times": {"field along a": 3.97, "field along b": 0.184, "field along c": 0.159, "mean": 1.44}}, "r²SCAN with spin–orbit coupling": {"equal_mean_free_paths": {"field along a": -0.076, "field along b": -1.01, "field along c": 2.43, "mean": 0.448}, "equal_relaxation_times": {"field along a": 3.67, "field along b": 0.387, "field along c": 2.83, "mean": 2.29}}}, "its_mean_for_equal_paths": {"sign": "All 5 methods with a value have it positive, though they share that assumption.", "range_across_methods_1e-10_m3_C": 1.0, "as_percent_of_their_mean_size": 110.0}, "from_that_mean": {"r²SCAN": {"sign": "as of holes", "Hall_density_1e22_per_cm3": 7.51, "Hall_density_per_atom": 1.01, "Hall_mobility_for_each_nm_of_path_cm2_V_s": 0.395}, "PBEsol": {"sign": "as of holes", "Hall_density_1e22_per_cm3": 14.0, "Hall_density_per_atom": 1.87, "Hall_mobility_for_each_nm_of_path_cm2_V_s": 0.213}, "LAK": {"sign": "as of holes", "Hall_density_1e22_per_cm3": 4.57, "Hall_density_per_atom": 0.612, "Hall_mobility_for_each_nm_of_path_cm2_V_s": 0.642}, "HSE06": {"sign": "as of holes", "Hall_density_1e22_per_cm3": 4.29, "Hall_density_per_atom": 0.576, "Hall_mobility_for_each_nm_of_path_cm2_V_s": 0.645}, "r²SCAN with spin–orbit coupling": {"sign": "as of holes", "Hall_density_1e22_per_cm3": 13.9, "Hall_density_per_atom": 1.87, "Hall_mobility_for_each_nm_of_path_cm2_V_s": 0.209}}, "by_band_in_r²SCAN_for_equal_paths": {"about": "The bands near the Fermi level, upwards in energy, but for those with next to no part. Two that a screw axis sticks together on a face of the zone count as one.", "bands": [{"percent_of_the_conductivity": 25.6, "part_of_the_mean_Hall_coefficient_1e-10_m3_C": 3.5}, {"percent_of_the_conductivity": 46.7, "part_of_the_mean_Hall_coefficient_1e-10_m3_C": 2.27}, {"percent_of_the_conductivity": 27.7, "part_of_the_mean_Hall_coefficient_1e-10_m3_C": -4.95}]}, "magnetoresistance": {"about": "The rise of the resistivity in a field, in % and to no finer than 0.001, for equal paths. It depends only on the field times the path. A mean is over fields and currents along x, y and z. These values have no lab check.", "transverse_mean": {"r²SCAN": {"100 T nm": 2.5, "1000 T nm": 61.0}, "PBEsol": {"100 T nm": 2.5, "1000 T nm": 61.0}, "LAK": {"100 T nm": 2.5, "1000 T nm": 61.0}, "HSE06": {"100 T nm": 2.2, "1000 T nm": 60.0}, "r²SCAN with spin–orbit coupling": {"100 T nm": 2.4, "1000 T nm": 61.0}}, "longitudinal_mean": {"r²SCAN": {"100 T nm": 1.2, "1000 T nm": 17.0}, "PBEsol": {"100 T nm": 1.2, "1000 T nm": 17.0}, "LAK": {"100 T nm": 1.2, "1000 T nm": 17.0}, "HSE06": {"100 T nm": 0.98, "1000 T nm": 17.0}, "r²SCAN with spin–orbit coupling": {"100 T nm": 1.0, "1000 T nm": 15.0}}, "in_r²SCAN_at_100_T_nm": {"field along x": {"current along x": 0.9, "current along y": 3.0, "current along z": 1.9}, "field along y": {"current along x": 1.8, "current along y": 1.6, "current along z": 2.5}, "field along z": {"current along x": 2.2, "current along y": 3.4, "current along z": 1.0}}}, "Fermi_surface": {"r²SCAN": {"rho_lambda_1e-16_ohm_m2": {"along a": 15.0, "along b": 29.3, "along c": 23.8, "mean": 21.0}, "mean_speed_1e5_m_s": 3.03, "ballistic_conductance_1e15_S_m2": {"(001)": 0.308, "(100)": 0.425, "(010)": 0.285, "(110)": 0.419, "(101)": 0.429, "(011)": 0.315, "(111)": 0.421}}, "PBEsol": {"rho_lambda_1e-16_ohm_m2": {"along a": 15.3, "along b": 29.1, "along c": 23.2, "mean": 21.0}, "mean_speed_1e5_m_s": 2.91, "ballistic_conductance_1e15_S_m2": {"(001)": 0.313, "(100)": 0.42, "(010)": 0.286, "(110)": 0.414, "(101)": 0.425, "(011)": 0.318, "(111)": 0.417}}, "LAK": {"rho_lambda_1e-16_ohm_m2": {"along a": 15.1, "along b": 30.0, "along c": 24.0, "mean": 21.3}, "mean_speed_1e5_m_s": 2.97, "ballistic_conductance_1e15_S_m2": {"(001)": 0.306, "(100)": 0.421, "(010)": 0.28, "(110)": 0.416, "(101)": 0.424, "(011)": 0.31, "(111)": 0.416}}, "HSE06": {"rho_lambda_1e-16_ohm_m2": {"along a": 16.1, "along b": 34.7, "along c": 23.7, "mean": 22.5}, "mean_speed_1e5_m_s": 4.31, "ballistic_conductance_1e15_S_m2": {"(001)": 0.303, "(100)": 0.394, "(010)": 0.251, "(110)": 0.389, "(101)": 0.399, "(011)": 0.291, "(111)": 0.391}}, "r²SCAN with spin–orbit coupling": {"rho_lambda_1e-16_ohm_m2": {"along a": 15.2, "along b": 29.6, "along c": 24.8, "mean": 21.4}, "mean_speed_1e5_m_s": 2.97, "ballistic_conductance_1e15_S_m2": {"(001)": 0.297, "(100)": 0.418, "(010)": 0.28, "(110)": 0.412, "(101)": 0.421, "(011)": 0.307, "(111)": 0.413}}}, "at_0_K": {"Hall_coefficient_1e-10_m3_C": {"r²SCAN": {"equal_mean_free_paths": {"field along a": 1.18, "field along b": -1.39, "field along c": 3.08, "mean": 0.956}, "equal_relaxation_times": {"field along a": 4.42, "field along b": -0.093, "field along c": 3.76, "mean": 2.7}}}, "largest_change_of_a_component_with_finer_meshes_and_sheets_in_r²SCAN": {"equal_mean_free_paths": {"1e-10_m3_C": 0.004, "percent_of_the_largest_component": 0.1}, "equal_relaxation_times": {"1e-10_m3_C": 0.02, "percent_of_the_largest_component": 0.4}}}, "copper_calculated_likewise": {"Hall_coefficient_at_295_K_1e-10_m3_C": {"with_the_phonons'_scattering": {"r²SCAN": -0.399, "PBEsol": -0.389, "RPBE": -0.477}, "equal_mean_free_paths": {"r²SCAN": -0.357, "PBEsol": -0.358, "LAK": -0.35, "HSE06": -0.375}, "equal_relaxation_times": {"r²SCAN": -0.452, "PBEsol": -0.453, "LAK": -0.444, "HSE06": -0.472}}, "transverse_magnetoresistance_at_100_T_nm_percent": {"r²SCAN": 0.027, "PBEsol": 0.027, "LAK": 0.027, "HSE06": 0.028}}, "structure_in_r²SCAN": {"conventional_cell": {"lengths_A": [3.588, 11.675, 11.5199], "angles_deg": [90.0, 90.0, 90.0]}, "primitive_vectors_A": [[1.794, -5.8375, 0.0], [1.794, 5.8375, 0.0], [0.0, 0.0, 11.5199]], "fractional_sites": [["Sr", 0.8373, 0.1627, 0.25], ["Sr", 0.1627, 0.8373, 0.75], ["Ni", 0.0, 0.0, 0.0], ["Ni", 0.0, 0.0, 0.5], ["Ni", 0.8025, 0.1975, 0.5675], ["Ni", 0.1975, 0.8025, 0.0675], ["Ni", 0.8025, 0.1975, 0.9325], ["Ni", 0.1975, 0.8025, 0.4325], ["Ni", 0.5495, 0.4505, 0.1448], ["Ni", 0.4505, 0.5495, 0.6448], ["Ni", 0.5495, 0.4505, 0.3552], ["Ni", 0.4505, 0.5495, 0.8552], ["P", 0.1145, 0.8855, 0.25], ["P", 0.8855, 0.1145, 0.75], ["P", 0.619, 0.381, 0.5366], ["P", 0.381, 0.619, 0.0366], ["P", 0.619, 0.381, 0.9634], ["P", 0.381, 0.619, 0.4634]]}, "notes_on_the_results": {"doubts": ["In HSE06 the program warned of a possible lower state, with a gap or unpaired spins, though true metals can get that warning too. None was searched for.", "For a field along at least one axis, the Hall coefficient's sign depends on the scattering.", "In r²SCAN its bands' parts of the mean Hall coefficient for equal paths nearly cancel, so unequal scattering could change even its sign."]}, "run_times": ["r²SCAN relaxation of the crystal, with a search for lower electronic states, in our DFT code (18 atoms): 759 s on 32 vCPUs (AMD EPYC 9755).", "r²SCAN Fermi sheets at 295 K, with their orbits in a magnetic field, in our DFT code (18 atoms): 360 s on 16 vCPUs (AMD EPYC).", "r²SCAN Fermi sheets at 0 K, with their orbits in a magnetic field, in our DFT code, 2 runs (18 atoms): 97 to 313 s each on 16 vCPUs (Intel Xeon).", "PBEsol Fermi sheets at 295 K, with their orbits in a magnetic field, in our DFT code (18 atoms): 419 s on 16 vCPUs (Intel Xeon).", "LAK Fermi sheets at 295 K, with their orbits in a magnetic field, in our DFT code (18 atoms): 361 s on 16 vCPUs (Intel Xeon).", "HSE06 Fermi sheets at 295 K, with their orbits in a magnetic field, in our DFT code (18 atoms): 1,183 s on 16 vCPUs (Intel Xeon).", "r²SCAN with spin–orbit coupling Fermi sheets at 295 K, with their orbits in a magnetic field, in our DFT code, in which at least one calculation stopped for want of memory: 906 s on 16 vCPUs (Intel Xeon).", "r²SCAN with spin–orbit coupling Fermi sheets at 295 K, with their orbits in a magnetic field, in our DFT code (18 atoms): 257 s on 16 vCPUs (AMD EPYC).", "r²SCAN with spin–orbit coupling Fermi sheets at 295 K, for the sum over their triangles, in our DFT code (18 atoms): 447 s on 16 vCPUs (AMD EPYC)."]}